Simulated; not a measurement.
{"formula": "Tb3WO6(BO3)", "space_group": "P6_3", "property": "point defect", "of": {"defect": "W vacancy"}, "method": {"name": "r²SCAN supercell at one k-point, searched from several starting structures in PBEsol, relaxed in VASP, given its energies by single points in our DFT code, corrected for its size, and set against HSE06's band edges", "program": "VASP 6.6.1 for the supercells' structures, with our DFT code for their energies, our DFT code for the band edges and the permittivity, and pydefect 0.10.1 for the correction", "known_error": "This sort of defect wasn't checked systematically, but donors' levels deeper than 0.1 eV were 0.4 eV from measured ones on average, and anion vacancies' 0.6 eV; formation energies were 0.5 eV off for Schottky and Frenkel pairs, nearly all in halides, and a like calculation of neutral oxygen vacancies was 0.8 eV off. All those tests but the oxygen vacancies' had VASP's energies for the supercells, and not our DFT code's. The cells weren't relaxed again in our DFT code, which would usually change the energies only slightly. A capture's relaxation and emission peak are more sensitive to that."}, "notes": ["Charges from +4 to −6 were calculated, in a supercell of 84 atoms whose images lie 10.0 Å apart. There, at one mean-value k-point, away from Γ, VASP relaxed 87 defect structures with PBEsol, and then, with r²SCAN, the best at each charge that the defect held. A relaxation stops, often at its first step in the second functional, once it is predicted to gain under 4 meV more in the first or 8 meV in the second, and that gain is counted. One that runs out of steps may have up to 50 meV left. The size correction (after Kumagai and Oba) uses a static permittivity of 14.2 to 15.8 by axis.", "The remaining notes are on the crystal's structure and ground state.", "Tb is calculated as trivalent, with its 4f electrons held in the core, so their moment and levels are left out. Its PAW file is pslibrary's, regenerated with an added f projector that was set by agreement with VASP.", "Tb's filled 4f level can really lie above the anions' bands, and narrow the gap greatly.", "The gap in r²SCAN is usually too narrow, unless a real 4f level lies inside it.", "The ground state's values with spin–orbit coupling are our DFT code's without it, plus the changes that VASP finds in r²SCAN, since our DFT code can't add it with our PAW files that hold 4f electrons in the core."], "caution": "Some of these results are doubtful; see the notes after them.", "values": {"host_band_gap_eV": 4.86, "stable_charges": [4, 3, 0, -1, -2, -4, -6], "further_charges_may_be_stable": true, "transition_levels": [{"charges": "+4/+3", "above_valence_band_eV": 0.62, "below_conduction_band_eV": 4.24}, {"charges": "+3/0", "above_valence_band_eV": 1.74, "below_conduction_band_eV": 3.12}, {"charges": "0/-1", "above_valence_band_eV": 1.88, "below_conduction_band_eV": 2.98}, {"charges": "-1/-2", "above_valence_band_eV": 2.12, "below_conduction_band_eV": 2.74}, {"charges": "-2/-4", "above_valence_band_eV": 3.2, "below_conduction_band_eV": 1.66}, {"charges": "-4/-6", "above_valence_band_eV": 3.4, "below_conduction_band_eV": 1.46}], "formation_energy_with_fermi_level_at_valence_band_top_eV": {"+4": 1.47, "+3": 2.1, "+2": 4.18, "+1": 5.67, "0": 7.33, "-1": 9.21, "-2": 11.33, "-3": 14.81, "-4": 17.72, "-6": 24.52}, "formation_energy_with_fermi_level_in_mid_gap_eV": 6.47, "growth_for_these_energies": {"favours_the_defect": "most", "chemical_potentials_from_elements_at_0_K_eV": {"W": -7.2}, "in_equilibrium_with": ["O₂ gas at 1000 K and 1 bar", "solid Tb₂WO₆ from the Materials Project", "solid Tb₆WO₁₂ (structure by analogy)"]}, "opposite_growth": {"chemical_potentials_from_elements_at_0_K_eV": {"W": 0.0}, "in_equilibrium_with": ["elemental W"], "adds_to_formation_energy_eV": 7.2}, "unpaired_electrons": {"+4": 0, "+3": 1, "0": 2, "-1": 1, "-2": 0, "-4": 0, "-6": 0}, "capture_of_a_carrier": {"charge_before": -1, "captures": "electron", "zero_phonon_line_eV": 2.74, "relaxation_energy_eV": 0.91, "mean_phonon_energy_meV": 70, "huang_rhys_factor": 13.0, "classical_barrier_to_nonradiative_capture_eV": 0.92, "emission_peak_if_radiative_eV": 1.83, "emission_width_at_300_K_eV": 0.63}}, "structure": {"cell": {"a": 8.478, "c": 5.363}, "sites": [["Tb", "6c", 0.0833, 0.358, 0], ["W", "2b", "1/3", "2/3", 0.458], ["B", "2a", 0, 0, 0.3368], ["O", "6c", 0.0523, 0.181, 0.3462], ["O", "6c", 0.1337, 0.619, 0.2245], ["O", "6c", 0.1977, 0.7315, 0.6653]], "relaxed_in": "r²SCAN", "starting_structure": "a calculated one from the Materials Project"}, "ground_state": {"method": "r²SCAN", "program": "our DFT code", "energy_above_hull_meV_per_atom": 3, "magnetic_order_without_4f_moments": "none"}, "notes_on_the_results": {"notes": ["Aligned by the mean electrostatic potential, HSE06's valence-band top lies 0.74 eV below r²SCAN's, and its conduction-band bottom 0.40 eV above r²SCAN's, whose gap is 3.72 eV with the supercell's settings. These values leave out spin–orbit coupling, which narrows the ground state's gap by 0.06 eV. The 4f electrons of Tb are held in the core, so any band edge, level or trapping that they would bring is left out. Unless it is said below, a deep level stays put while those edges move, so its depth changes by that edge's shift.", "The formation energies and levels are from single points in our DFT code with r²SCAN, at the same k-point, on the structures that VASP relaxed: the perfect cell's and the defect's at charges of +4, +3, +2, +1, 0, −1, −2, −3, −4, −5 and −6, and also as the trapped hole distorts it. The elements' energies are our DFT code's too, as the chemical potentials are. The structures, the spins, the orbitals that decide which states count and the relaxation that follows a capture are VASP's. So are r²SCAN's own gap and band edges above, and the energy by which the perfect crystal traps a carrier, which therefore compares only roughly with the energies here. Our DFT code holds the 4f electrons of Tb in the core too, with an f projector that was set by agreement with VASP.", "The level (+3/0) takes more than one electron at once (negative U), and there the charge +2 lies 0.35 eV higher and +1 lies 0.09 eV higher. The level (−2/−4) takes more than one electron at once (negative U), and there the charge −3 lies 0.29 eV higher. The level (−4/−6) takes more than one electron at once, but there the charge −5 lies 0.04 eV higher with its hole self-trapped (and its self-interaction taken out), so near that a negative U isn't shown.", "At a charge of −6, its 6 nearest O (at first 1.87 to 1.98 Å away) move by 0.3 to 0.6 Å outwards. At a charge of −4, its 6 nearest O (at first 1.87 to 1.98 Å away) move by up to 0.5 Å outwards and 0.2 Å inwards, and two O have formed a bond of 1.48 Å. At a charge of −2, one O atom nearby moves 2.5 Å, into the empty site, and then has 1 O at 1.45 Å, while one other O atom moves 1.6 Å, and 3 atoms have between them formed 2 O–O bonds of 1.44 Å. At a charge of −1, with one unpaired electron and 88% of the atoms' spin on five O, one O atom nearby moves 2.4 Å, into the empty site, and then has 1 O at 1.38 Å, while one other O atom moves 1.6 Å, and 3 atoms have between them formed 2 O–O bonds of 1.39 Å. At a charge of 0, with two unpaired electrons and 36% of the atoms' spin on one O, one O atom nearby moves 1.3 Å towards the site, and then has 2 O at 1.37 Å.", "The competing phases have Tb only as trivalent, so a real phase with another valence could raise the defect's least cost. These energies put the crystal 3 meV per atom above its competing phases of other formulas, which is within the functional's error, so it is taken as level with them, which narrows the chemical potentials' range or fixes them.", "At a charge of −1 the defect can capture an electron from the conduction-band bottom, which frees 2.74 eV. The atoms then move, and give 0.91 eV to phonons, so the emission peaks at 1.83 eV. Of that relaxation, 0.37 eV is the correction for the cell's size, mostly for the ions' polarisation beyond it. The motion and its forces are only those within the cell. By the forces that set off that motion, the phonons' mean energy is 70 meV, and so the Huang–Rhys factor is 13. That makes the band 0.59 eV wide at half its height in the cold, and 0.63 eV at 300 K. The two states' parabolas cross 0.92 eV up, which is the classical barrier to capture without light. Any error in HSE06's gap passes into these energies. Stiff modes rule the phonons' mean energy, so the Huang–Rhys factor is a lower bound. The electron is taken from its band's edge, though by this method it first traps itself in this crystal, by 0.55 eV, which would lower the zero-phonon line by as much. In our tests in GaN, this method's emission peaks were 0.15 to 0.9 eV too low.", "At a charge of −4 or above, the vacancy's holes can bond the anions around it in many ways. So further starting structures brought those anions together, or moved one towards the empty site. The most promising new structures, if any, were also relaxed in r²SCAN, and count where it finds them clearly lower. A still lower one isn't ruled out. A real Tb ion may take a hole itself, and turn tetravalent, so a state or level that has holes on other atoms may not be real. At a charge of −6 the correction for the cell's size is 5.1 eV. It takes the charge as a point, and hasn't been tested here at so high a charge, so what rests on that state is less sure than usual.", "With the Fermi level at the conduction-band bottom, Tb on W's site and a distant vacancy of Tb together cost 1.8 eV less by VASP, so there this vacancy may turn into such a pair.", "With the Fermi level at the valence-band top, the formation energy is 21.16 eV at a charge of −5. By these runs that charge is never stable.", "O₂ is taken as no richer than at 1000 K and 1 bar, and all else is at 0 K. With the Fermi level near enough to the conduction-band bottom its energy is below zero, so it would form until it had pushed the Fermi level back.", "The size correction reaches 5.1 eV, so the energy at a charge of −3, −4 and −6 is less sure. The level (+4/+3) lies inside r²SCAN's own valence band, and would leave the gap if it moved with that edge to HSE06's. By this method, the last hole at a charge of +4 is bound hardly more deeply, if at all, than one that traps itself in the perfect crystal, which gains 0.75 eV with its self-interaction avoided. So it may belong or pass to the host, and that charge may not be stable. Its structure at a charge of +4 and +3 isn't described here, and may differ by bonds that are broken or made. Each charge's spin was chosen at a k-point that splits degenerate levels, and in PBEsol unless another came close there, so a higher one may be the true one. Only the nearest neighbours are listed, so longer bonds may be left out. In such a compound of W, HSE06's gap may be too wide as well as too narrow, and the levels' depths err with it. The edges' error also passes into the formation energies of charged states, and of those with a shallow or localised carrier.", "Separate calculations, on this crystal or similar ones, suggest that, at a charge of −3, the vacancy may have a lower structure than this search found, in which an atom of another element has left its own site for the empty one. So the values that this is estimated to change most aren't given, and others may be off by some tenths of an eV. The other values and notes are for the structures that were found, which may persist behind a barrier that wasn't calculated."]}, "run_times": {"this_property": ["Our DFT code, r²SCAN single point (28 atoms, 45 k-points): 21 s on 4 vCPUs (AMD EPYC).", "Our DFT code, HSE06 single point with band energies (28 atoms, 36 k-points, bands at 2 k-points): 3.3 min on 16 vCPUs (Intel Xeon).", "Our DFT code, r²SCAN single point with band energies (28 atoms, 96 k-points, bands at 4 k-points): 22 s on 4 vCPUs (Intel Xeon).", "Our DFT code, r²SCAN DFPT Γ-point phonons, permittivity and Born charges with their ground state (28 atoms, 45 k-points): 39 min on 4 vCPUs (AMD EPYC 9R45).", "pydefect, finite-size charge corrections, 111 runs: 2 to 8 s each on 4 vCPUs, summing to 4.7 min.", "Our DFT code, r²SCAN single point, 13 runs (1 k-point): from 8 s (84 atoms) to 46 s (83 atoms, spin-polarised, charged cell) on 16 vCPUs (Intel Xeon), summing to 4.9 min.", "Our DFT code, r²SCAN single point with band energies (28 atoms, 96 k-points, bands at 13 k-points): 14 s on 16 vCPUs (Intel Xeon).", "Its runs, timed or not, include those on the perfect crystal, and any on an element, but not those behind its hull of competing phases."]}}